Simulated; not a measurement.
{"formula": "Sr4Al6O12Se", "space_group": "I-43m", "property": "relaxed structure and formation energy", "method": {"name": "r²SCAN", "program": "dft", "known_error": "On oxides and halides in our tests, it missed measured formation enthalpies by 0.07 eV per atom and volumes by 1% on average. Its competing phases and elements may have used any of our builds. Put on one zero, their energies agreed within 0.13 meV per atom in nine of ten, but about one magnetic run in fifty ended in another state."}, "notes": ["A learned potential took the relaxation's first steps, and DFT finished it. No distortion of lower symmetry was looked for, except any that an order of spins or orbitals brings, so the crystal may be unstable against one.", "The hull is built from a list of measured and predicted phases of these elements, in the same method. Most of those were relaxed by a learned potential and then loosely by DFT, which in a few left the potential's cell as it was.", "Our list of phases has no other structure of this formula, so none was compared.", "The relaxed crystal is itself among the listed phases, one from the Materials Project.", "The gap in r²SCAN is typically 20 to 30% too narrow, by our tests."], "structure": {"cell": {"a": 9.319}, "sites": [["Sr", "8c", 0.1921, 0.1921, 0.1921], ["Al", "12d", 0.25, 0.5, 0], ["O", "24g", 0.1537, 0.1537, 0.453], ["Se", "2a", 0, 0, 0]], "relaxed_in": "r²SCAN", "before_relaxation": {"source": "a calculated one from the Materials Project", "space_group": "I-43m", "cell": {"a": 9.394}, "sites": [["Sr", "8c", 0.1913, 0.1913, 0.1913], ["Al", "12d", 0.25, 0.5, 0], ["O", "24g", 0.1538, 0.1538, 0.4526], ["Se", "2a", 0, 0, 0]]}}, "values": {"formation_energy_eV_per_atom": -3.239, "energy_above_hull_meV_per_atom": 2, "cohesive_energy_eV_per_atom": 6.08, "band_gap_eV": 3.52, "gap_is_direct": true, "least_direct_gap_eV": 3.52, "density_g_per_cm3": 3.21, "volume_Å3_per_atom": 17.59, "magnetic_order": "none", "dimensions_of_bonding": 3, "is_polar": false, "nearest_neighbours_Å": {"Al–O": 1.75, "Sr–O": 2.48, "Sr–Se": 3.1}, "neighbours": {"Sr": "6 O (3 at 2.48 and 3 at 3.02 Å) and 1 Se at 3.10 Å", "Al": "4 O at 1.75 Å [AlO₄ tetrahedron, angles 105 to 118°]", "O": "2 Al at 1.75 Å (141° apart) and 2 Sr at 2.48 and 3.02 Å", "Se": "4 Sr at 3.10 Å"}, "shortest_distances_of_other_pairs_Å": {"Al–Al": 3.29, "Sr–Al": 3.42}, "lowest_mixture_of_other_formulas": [{"formula": "SrAl2O4", "space_group": "P2_1", "share_of_atoms": 0.913, "formation_energy_eV_per_atom": -3.323, "structure_is_from": "the Materials Project"}, {"formula": "SrSe", "space_group": "Fm-3m", "share_of_atoms": 0.087, "formation_energy_eV_per_atom": -2.376, "structure_is_from": "the Materials Project"}], "energy_above_that_mixture_meV_per_atom": 2}, "notes_on_the_results": {"notes": ["Through its 6 O and 1 Se, Sr shares edges with 6 Al, and corners with 9 Sr. Through its 4 O, Al shares edges with 4 Sr, and corners with 4 Al (Al–O–Al 141°).", "The formation energy is relative to fcc Sr (ferromagnetic in r²SCAN, unlike the real metal; the moments lower that metal by about 8 meV per Sr atom), fcc Al, O₂ molecules and trigonal Se.", "No moments survive from a start with parallel spins.", "The band gap is direct, at Γ. The valence bands are as high at N, to within 0.01 eV."]}, "run_times": {"relaxation_and_ground_state": ["The learned potential PET-MAD, first guess at the structure, which DFT may not use (23 atoms): 13 s on 4 vCPUs (AMD EPYC).", "r²SCAN single point, 2 runs (23 atoms): 17 s (5×5×5 k-mesh) and 18 s (3×3×3 k-mesh, spin-polarised) on 4 vCPUs (Intel Xeon).", "r²SCAN relaxation (23 atoms, 3×3×3 k-mesh, 3 steps): 12 s on 4 vCPUs (Intel Xeon 6975P-C).", "r²SCAN single point with band energies, 2 runs (23 atoms, 3×3×3 k-mesh): 23 s (bands at 16 k-points) and 27 s (bands at 22 k-points) on 4 vCPUs (Intel Xeon).", "Together these used 7.3 vCPU-minutes."]}}